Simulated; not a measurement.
{"formula": "C16H12F3NO2", "space_group": "P-1", "property": "refractive index and optical absorption", "method": {"name": "r²SCAN+rVV10 by independent particles, moved to HSE06's gap, without excitons, local fields, phonons or spin–orbit coupling", "program": "dft", "known_error": "In our tests on three crystals of molecules or rare-gas atoms the refractive index was 6 to 9% too high, partly because their relaxed cells are denser than the measured ones."}, "notes": ["Local fields, which are strong in a molecule or a molecular ion, would lower the index most along its bonds, and can halve the birefringence, though they hardly changed a carbonate's.", "The onsets rest on HSE06's gap, which is too narrow in such crystals, and leave out excitons, which lower a real edge and so take back much of that error, or reverse it. In our two tests, that gap lay 0.3 and 0.4 eV above the measured edge of absorption.", "Coordinates of k are in the reciprocal axes of the conventional cell."], "caution": "The crystal's structure or ground state is in some doubt; see the notes after the results.", "values": {"refractive_index_at_long_wavelengths": 1.77, "electronic_permittivity": 3.13, "refractive_index_at_589_nm": 1.85, "refractive_index_at_589_nm_by_polarisation": {"at 57° from a": 1.77, "at 40° from a": 1.81, "at 31° from c": 1.95}, "birefringence_at_long_wavelengths": 0.157, "birefringence_at_589_nm": 0.184, "abbe_number": null, "onset_of_direct_absorption_at_1_per_μm_eV": 2.45, "onset_above_band_gap_eV": 0.0, "onset_of_direct_absorption_at_10_per_μm_eV": 4.25, "direct_absorption_at_589_nm_per_μm": 0, "efficiency_of_an_ideal_solar_cell_0.5_μm_thick_by_direct_absorption_percent": 8.8}, "structure": {"cell": {"a": 8.062, "b": 9.347, "c": 10.364, "alpha": 76.48, "beta": 76.58, "gamma": 63.43}, "sites": [["C", "2i", 0.042, 0.2236, 0.4693], ["C", "2i", 0.0486, 0.159, 0.3591], ["C", "2i", 0.207, 0.31, 0.9911], ["C", "2i", 0.2078, 0.1099, 0.2614], ["C", "2i", 0.1992, 0.238, 0.4849], ["C", "2i", 0.1964, 0.3083, 0.6017], ["C", "2i", 0.2316, 0.1389, 0.0177], ["C", "2i", 0.2197, 0.8196, 0.0518], ["C", "2i", 0.2253, 0.0464, 0.1377], ["C", "2i", 0.2612, 0.875, 0.1497], ["C", "2i", 0.269, 0.6562, 0.0578], ["C", "2i", 0.3471, 0.7622, 0.2556], ["C", "2i", 0.3592, 0.5444, 0.1618], ["C", "2i", 0.3965, 0.5981, 0.2614], ["C", "2i", 0.3629, 0.1275, 0.2815], ["C", "2i", 0.3611, 0.1889, 0.3914], ["H", "2i", 0.0859, 0.7367, 0.4602], ["H", "2i", 0.1071, 0.3811, 0.9203], ["H", "2i", 0.1581, 0.3662, 0.0818], ["H", "2i", 0.1481, 0.9046, 0.9708], ["H", "2i", 0.2577, 0.0838, 0.9296], ["H", "2i", 0.2372, 0.6157, 0.9803], ["H", "2i", 0.3394, 0.3182, 0.9431], ["H", "2i", 0.3802, 0.8019, 0.3327], ["H", "2i", 0.3995, 0.4166, 0.1648], ["H", "2i", 0.4661, 0.5125, 0.3432], ["H", "2i", 0.4876, 0.0927, 0.2073], ["H", "2i", 0.4845, 0.201, 0.4026], ["O", "2i", 0.1217, 0.9237, 0.7354], ["O", "2i", 0.2687, 0.7705, 0.581], ["N", "2i", 0.1255, 0.8459, 0.6539], ["F", "2i", 0.0217, 0.3947, 0.6582], ["F", "2i", 0.2834, 0.1922, 0.6991], ["F", "2i", 0.2861, 0.4068, 0.5656]], "relaxed_in": "r²SCAN+rVV10", "starting_structure": "a measured one from the Crystallography Open Database"}, "ground_state": {"method": "r²SCAN+rVV10", "program": "dft", "energy_above_hull_meV_per_atom": 362, "magnetic_order": "none"}, "notes_on_the_results": {"notes": ["Every transition is moved up by 0.78 eV, which makes the least direct gap 2.45 eV, as in HSE06. That is also its band gap.", "The transition across r²SCAN+rVV10's least direct gap, at the zone-boundary point k = (0.5, 0, 0.5), is weak: its Kane energy 2|p|²/m is 0.07 eV, as a mean over polarisations. The first transition at that point whose mean Kane energy is 1 eV or more lies 2.02 eV higher.", "Some polarisation reaches 1 per μm at 2.45 eV, and each has done so by 3.42 eV. But they don't all reach it at once until 4.24 eV.", "Up to 9 eV, the mean ε₂, smoothed by 0.1 eV, has 6 peaks, of which the lowest in energy and the most prominent are 0.41 at 2.6 eV, 4.1 at 4.8 eV, 3.4 at 5.5 eV and 4.0 at 6.2 eV.", "The mean index rises by 0.0706 from 656 to 486 nm, for an Abbe number of 12.0, which doesn't count, since the crystal absorbs at or near those wavelengths.", "Sunlight (AM1.5G) offers 6.9 mA/cm² above the band gap of 2.45 eV, of which a film 500 nm thick on a mirror, with no reflection at its front, absorbs 4.5. With only the radiative loss of a perfect absorber with that gap, a film's efficiency would be 8.8%.", "The remaining notes are on the crystal's structure and ground state.", "Its volume ends 7% smaller than in the measured structure from which it began. The calculation leaves out thermal and zero-point expansion.", "In our tests on crystals of molecules, so narrow a gap in r²SCAN+rVV10 was typically 25 to 40% narrower than HSE06's, which may itself be too narrow."]}, "run_times": {"this_property": ["HSE06 single point with band energies (68 atoms, 18 k-points, bands at 7 k-points): 45 s on 32 vCPUs (Intel Xeon).", "r²SCAN+rVV10 single point with independent-particle optics (68 atoms, 36 k-points, 277 bands, k·p interpolation between the k-points): 72 s on 16 vCPUs (Intel Xeon).", "r²SCAN+rVV10 single point with independent-particle optics (68 atoms, 36 k-points, 1 k-point for the optics, 88 empty bands): 54 s on 16 vCPUs (Intel Xeon).", "Together these used 58 vCPU-minutes."]}}